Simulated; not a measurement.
{"formula": "BeO", "crystal": "BeO", "space_group": "P6_3mc", "property": "how much a point defect lowers the lattice thermal conductivity", "of": {"defect": "Si on Be's site", "site": "2b (0.3333, 0.6667, 0.0001)", "charge": 2, "unpaired_electrons": 0, "guest's_distance_from_that_site_in_r²SCAN_Å": 0.02, "masses_amu": {"Si": 28.1, "Be": 9.0}, "1e20_per_cm3_as_percent_of_the_atoms": 0.069}, "series": ["Defects on Be's site in BeO, at a charge of +2, as scatterers of heat", "Si on Be's site in BeO, at each charge, as a scatterer of heat", "Si on Be's site in different crystals, at a charge of +2, as a scatterer of heat"], "method": {"programs": "VASP 6.6.1 for the forces, phono3py 4.13 for three-phonon scattering and the Boltzmann equation, FourPhonon 1.3 for four-phonon scattering, and our own scripts for the sum over the three lowest branches, isotope scattering (by Tamura's formula), relaxations, force constants and T-matrix", "steps": ["The defect's spin and starting structure were taken from a separate search of ours in VASP, among several structures. By that search's energies in r²SCAN, set against HSE06's band edges, this is its stable charge for Fermi levels from 0 to 6.5 eV above the valence-band top, in a gap of 9.56 eV.", "It was relaxed in r²SCAN in supercells of 72 and 192 sites, and from r²SCAN's structure in HSE06 and in PBEsol in 72, each at that method's own lattice constants, in a uniform background charge. Since one k-point can distort a defect in the small supercell, r²SCAN relaxed it there with 3 symmetric ones, and the force that one alone then leaves was taken out of the other two methods' relaxations. Its distances and stretching constants are given for the large supercell in r²SCAN, and for the small one in the other two.", "In each of those, force constants were calculated for the guest and its first neighbours, and for any far-moved or spin-bearing atoms and their neighbours, by moves of ±0.02 Å, with symmetry used for equivalent atoms. In r²SCAN's small supercell that was done for the nearest 18 atoms, out to about the second neighbours, and every method takes the outer ones' part from there. HSE06 and PBEsol take the change from the small supercell to the large one from r²SCAN. Further out, to about 7 Å, the change in the force constants comes from the defect's strain and the pure crystal's third-order constants.", "Each phonon's rate of scattering is the T-matrix's, which holds to all orders for one defect in an endless crystal (after Mingo and others, 2010). It's averaged over the defect's orientations, multiplied by the concentration, and added to the phonon's other rates. A rate that is given for a frequency is a weighted mean over the phonons within about 12% of it, each scaled to it as the fourth power (or within about 20% and as the square, for the pure crystal's). So near a sharp resonance it can be far from the rate at that very frequency. Mass and bonds interfere, so their separate parts don't add up to the whole. A resonance here is a frequency at which one scattering channel's phase shift rises through an odd multiple of π/2, where that channel scatters as strongly as it can. It may be sharp or very broad, and is counted only if the shift goes on by at least 0.1π before it falls back. The shifts are found with the crystal's spectrum smoothed over about 0.2% of its highest frequency, so a resonance that needs a sharper feature of that spectrum, such as a flat band's edge, isn't counted. In 200 tests on coarser grids of frequencies and wavevectors, 96% gave the same result within 3%. In the others the lowest resonance moved by up to 60%, or was found on only one grid.", "The pure crystal was relaxed in each method, at 0 K and with no thermal expansion. HSE06's was relaxed in r²SCAN with the hybrid's change in the forces and stress added, as found in a supercell of 72 atoms.", "Its harmonic force constants come from moving each atom by ±0.02 Å, in r²SCAN in a supercell of 192 atoms. HSE06's and PBEsol's are those, plus the method's own difference from r²SCAN in 72 atoms. Each supercell has one k-point, away from Γ, and a cutoff of 420 eV. The dipoles' long-range part has VASP's Born charges in PBEsol, and the electronic permittivity in r²SCAN from our DFT code. It's multiplied by 0.97 in HSE06 and 0.87 in PBEsol, as fitted to their distant force constants.", "Its third- and fourth-order constants were fitted to the forces in small, randomly shaken supercells, in r²SCAN and in PBEsol. HSE06 has no fit of its own. It takes r²SCAN's, with the third order multiplied by 1.06, the ratio of the two methods' cubic forces in one shaken supercell.", "The conductivity is the lattice's alone, with three-phonon, four-phonon and natural isotope scattering, and is a mean over directions unless one is named. Relaxation times were summed over a mesh of 10,625 wavevectors, except in the three lowest branches, which our own script summed over 6,000 distinct ones that crowd towards Γ. There the three- and four-phonon rates are interpolated, with the three-phonon ones near Γ calculated on meshes two and four times as fine. For longer waves than were calculated, both are taken to fall as the square of the frequency. What the full solution of the Boltzmann equation adds to the relaxation times' result was taken from a mesh of 2,025 wavevectors, and the tunnelling between branches was added."], "known_error": "This method missed our pass mark against measurements at 300 K. For 11 impurities that give few free carriers, r²SCAN's added thermal resistivity is typically off by a factor of 1.6, either way, where the mark was 1.5. The worst three are off by 2.5 to 3, and the conductivity itself typically by 22%. Of 21 pairs of their samples that differ clearly, 15 are in the right order. A twelfth impurity gave no result. No oxide is in that check. It's much worse for dopants that give free carriers. For five in Si, 3C-SiC and GaN, the measured added resistivity is typically four times r²SCAN's, and can be far more, probably because the carriers' own scattering is left out. So these values aren't those of a crystal with that many free carriers. The change in the force constants is cut off beyond the nearest atoms, in every method alike. Against r²SCAN's own forces for a frozen sound wave, on ten dopants, that put the bonds' part of the scattering off by about 10% in the middle of the acoustic band, and by a typical factor of 1.5 (2.7 at worst) at the lowest frequencies tested, either way. Against published calculations of 12 defects, r²SCAN's added resistivity is within 40% for nine. For three shallow dopants it's about two to four times smaller than theirs, which we haven't explained."}, "results": {"r²SCAN": {"mean_conductivity_at_300_K_without_free_carriers_W_per_m_K": {"pure": 348, "1e17 per cm³": 348, "1e18 per cm³": 344, "1e19 per cm³": 311, "1e20 per cm³": 185, "1e21 per cm³": 72.5}, "defects_per_cm3_that_lower_it_by": {"a tenth": 9.2e+18, "half": 1.2e+20}, "with_1e20_defects_per_cm3": {"fall_at_300_K_percent": 47, "added_thermal_resistivity_at_300_K_m_K_per_kW": 2.5, "conductivity_at_300_K_with_part_of_the_scattering_W_per_m_K": {"the change of mass alone": 223, "the change of the bonds alone": 221}, "other_conductivities_W_per_m_K": {"across c, at 300 K": {"pure": 346, "with_defects": 186}, "along c, at 300 K": {"pure": 353, "with_defects": 183}, "at 200 K": {"pure": 692, "with_defects": 297}, "at 400 K": {"pure": 228, "with_defects": 142}, "at 600 K": {"pure": 131, "with_defects": 97.0}, "with boundaries that limit free paths to 20 nm, at 300 K": {"pure": 55.0, "with_defects": 43.0}, "with boundaries that limit free paths to 100 nm, at 300 K": {"pure": 155, "with_defects": 92.1}, "with boundaries that limit free paths to 1000 nm, at 300 K": {"pure": 291, "with_defects": 150}}, "below_which_half_of_the_heat_is_carried_by_relaxation_times_at_300_K": {"frequency_THz": {"pure": 11}, "free_path_nm": {"pure": 87}}, "mean_scattering_rates_of_phonons_at_300_K_per_ns": {"3 THz": {"by_the_defects": 0.41, "by_their_mass_alone": 0.25, "by_their_bonds_alone": 0.12, "in_the_pure_crystal": 11}, "4 THz": {"by_the_defects": 1.6, "by_their_mass_alone": 0.93, "by_their_bonds_alone": 0.42, "in_the_pure_crystal": 22}, "6 THz": {"by_the_defects": 12, "by_their_mass_alone": 7.9, "by_their_bonds_alone": 2.4, "in_the_pure_crystal": 56}, "8 THz": {"by_the_defects": 67, "by_their_mass_alone": 57, "by_their_bonds_alone": 8.5, "in_the_pure_crystal": 85}, "12 THz": {"by_the_defects": 88, "by_their_mass_alone": 52, "by_their_bonds_alone": 62, "in_the_pure_crystal": 73}, "16 THz": {"by_the_defects": 170, "by_their_mass_alone": 76, "by_their_bonds_alone": 170, "in_the_pure_crystal": 89}}}, "lowest_resonance": {"frequency_THz": 9.7}, "the_guest's_neighbours": [{"to": "3 O", "distance_Å": 1.63, "stretching_constant_eV_per_Å2": 24.3}, {"to": "1 O", "distance_Å": 1.64, "stretching_constant_eV_per_Å2": 22.5}], "Be's_neighbours_in_the_pure_crystal": [{"to": "3 O", "distance_Å": 1.64, "stretching_constant_eV_per_Å2": 5.0}, {"to": "1 O", "distance_Å": 1.65, "stretching_constant_eV_per_Å2": 4.6}], "principal_stiffnesses_against_moving_that_atom_alone_eV_per_Å2": {"Si": [44.2, 49.2, 49.2], "Be in the pure crystal": [15.8, 16.9, 16.9]}}, "HSE06": {"mean_conductivity_at_300_K_without_free_carriers_W_per_m_K": {"pure": 377, "1e17 per cm³": 377, "1e18 per cm³": 372, "1e19 per cm³": 336, "1e20 per cm³": 198, "1e21 per cm³": 76.8}, "defects_per_cm3_that_lower_it_by": {"a tenth": 9e+18, "half": 1.1e+20}, "with_1e20_defects_per_cm3": {"fall_at_300_K_percent": 48, "added_thermal_resistivity_at_300_K_m_K_per_kW": 2.4, "conductivity_at_300_K_with_part_of_the_scattering_W_per_m_K": {"the change of mass alone": 240, "the change of the bonds alone": 240}, "other_conductivities_W_per_m_K": {"across c, at 300 K": {"pure": 374, "with_defects": 199}, "along c, at 300 K": {"pure": 385, "with_defects": 196}, "at 200 K": {"pure": 749, "with_defects": 317}, "at 400 K": {"pure": 249, "with_defects": 152}, "at 600 K": {"pure": 146, "with_defects": 106}, "with boundaries that limit free paths to 20 nm, at 300 K": {"pure": 56.8, "with_defects": 44.3}, "with boundaries that limit free paths to 100 nm, at 300 K": {"pure": 162, "with_defects": 96.0}, "with boundaries that limit free paths to 1000 nm, at 300 K": {"pure": 312, "with_defects": 158}}, "below_which_half_of_the_heat_is_carried_by_relaxation_times_at_300_K": {"frequency_THz": {"pure": 11}, "free_path_nm": {"pure": 92}}, "mean_scattering_rates_of_phonons_at_300_K_per_ns": {"3 THz": {"by_the_defects": 0.41, "by_their_mass_alone": 0.24, "by_their_bonds_alone": 0.12, "in_the_pure_crystal": 12}, "4 THz": {"by_the_defects": 1.6, "by_their_mass_alone": 0.89, "by_their_bonds_alone": 0.44, "in_the_pure_crystal": 22}, "6 THz": {"by_the_defects": 13, "by_their_mass_alone": 7.4, "by_their_bonds_alone": 2.4, "in_the_pure_crystal": 51}, "8 THz": {"by_the_defects": 70, "by_their_mass_alone": 51, "by_their_bonds_alone": 8.6, "in_the_pure_crystal": 75}, "12 THz": {"by_the_defects": 85, "by_their_mass_alone": 51, "by_their_bonds_alone": 58, "in_the_pure_crystal": 73}, "16 THz": {"by_the_defects": 180, "by_their_mass_alone": 74, "by_their_bonds_alone": 170, "in_the_pure_crystal": 85}}}, "lowest_resonance": {"frequency_THz": 9.5}, "the_guest's_neighbours": [{"to": "3 O", "distance_Å": 1.63, "stretching_constant_eV_per_Å2": 24.6}, {"to": "1 O", "distance_Å": 1.64, "stretching_constant_eV_per_Å2": 22.8}], "Be's_neighbours_in_the_pure_crystal": [{"to": "3 O", "distance_Å": 1.64, "stretching_constant_eV_per_Å2": 5.5}, {"to": "1 O", "distance_Å": 1.65, "stretching_constant_eV_per_Å2": 5.1}], "principal_stiffnesses_against_moving_that_atom_alone_eV_per_Å2": {"Si": [44.6, 49.8, 49.8], "Be in the pure crystal": [16.7, 17.8, 17.8]}}, "PBEsol": {"mean_conductivity_at_300_K_without_free_carriers_W_per_m_K": {"pure": 366, "1e17 per cm³": 366, "1e18 per cm³": 362, "1e19 per cm³": 330, "1e20 per cm³": 200, "1e21 per cm³": 77.9}, "defects_per_cm3_that_lower_it_by": {"a tenth": 1e+19, "half": 1.3e+20}, "with_1e20_defects_per_cm3": {"fall_at_300_K_percent": 45, "added_thermal_resistivity_at_300_K_m_K_per_kW": 2.3, "conductivity_at_300_K_with_part_of_the_scattering_W_per_m_K": {"the change of mass alone": 237, "the change of the bonds alone": 246}, "other_conductivities_W_per_m_K": {"across c, at 300 K": {"pure": 362, "with_defects": 201}, "along c, at 300 K": {"pure": 376, "with_defects": 199}, "at 200 K": {"pure": 738, "with_defects": 321}, "at 400 K": {"pure": 241, "with_defects": 152}, "at 600 K": {"pure": 140, "with_defects": 104}, "with boundaries that limit free paths to 20 nm, at 300 K": {"pure": 55.7, "with_defects": 43.8}, "with boundaries that limit free paths to 100 nm, at 300 K": {"pure": 158, "with_defects": 95.6}, "with boundaries that limit free paths to 1000 nm, at 300 K": {"pure": 301, "with_defects": 157}}, "below_which_half_of_the_heat_is_carried_by_relaxation_times_at_300_K": {"frequency_THz": {"pure": 10}, "free_path_nm": {"pure": 91}}, "mean_scattering_rates_of_phonons_at_300_K_per_ns": {"3 THz": {"by_the_defects": 0.48, "by_their_mass_alone": 0.28, "by_their_bonds_alone": 0.14, "in_the_pure_crystal": 12}, "4 THz": {"by_the_defects": 1.8, "by_their_mass_alone": 1.0, "by_their_bonds_alone": 0.49, "in_the_pure_crystal": 22}, "6 THz": {"by_the_defects": 15, "by_their_mass_alone": 8.9, "by_their_bonds_alone": 2.7, "in_the_pure_crystal": 49}, "8 THz": {"by_the_defects": 82, "by_their_mass_alone": 62, "by_their_bonds_alone": 9.3, "in_the_pure_crystal": 70}, "12 THz": {"by_the_defects": 78, "by_their_mass_alone": 48, "by_their_bonds_alone": 50, "in_the_pure_crystal": 74}, "16 THz": {"by_the_defects": 180, "by_their_mass_alone": 75, "by_their_bonds_alone": 170, "in_the_pure_crystal": 94}}}, "lowest_resonance": {"frequency_THz": 9.0}, "the_guest's_neighbours": [{"to": "3 O", "distance_Å": 1.64, "stretching_constant_eV_per_Å2": 23.1}, {"to": "1 O", "distance_Å": 1.65, "stretching_constant_eV_per_Å2": 21.3}], "Be's_neighbours_in_the_pure_crystal": [{"to": "3 O", "distance_Å": 1.65, "stretching_constant_eV_per_Å2": 5.6}, {"to": "1 O", "distance_Å": 1.65, "stretching_constant_eV_per_Å2": 5.1}], "principal_stiffnesses_against_moving_that_atom_alone_eV_per_Å2": {"Si": [41.2, 46.2, 46.2], "Be in the pure crystal": [16.0, 17.0, 17.0]}}}, "agreement": "At 300 K, 1e20 of these defects per cm³ lower the mean conductivity by 47% in r²SCAN, 48% in HSE06 and 45% in PBEsol. So the methods agree closely on the added resistivity, whose largest value is 1.11 times the smallest. Beside that of the Be that it replaces, the guest's mean stiffness is 187% higher in r²SCAN, 176% higher in HSE06 and 167% higher in PBEsol. In every method the changes of mass and of the bonds scatter about equally. The lowest resonance is at 9.7 THz in r²SCAN, 9.5 THz in HSE06 and 9.0 THz in PBEsol.", "structure": {"host": {"cell_in_Å": {"r²SCAN": {"a": 2.693, "c": 4.374}, "HSE06": {"a": 2.684, "c": 4.36}, "PBEsol": {"a": 2.694, "c": 4.376}}, "sites_in_r²SCAN": [["Be", "2b", 0.3333, 0.6667, 0.0001], ["O", "2b", 0.3333, 0.6667, 0.3779]], "starting_structure": "a measured one from the Crystallography Open Database"}, "the_guest's_place_in_r²SCAN_as_fractions_of_the_cell": [0.333, 0.667, 0.996], "nearby_atoms_in_r²SCAN_in_Å_from_the_guest_with_x_along_a_and_y_in_the_plane_of_a_and_b": [["Si", 0.0, 0.0, 0.0], ["O", 1.34, -0.77, -0.52], ["O", 0.0, 1.55, -0.52], ["O", -1.34, -0.77, -0.52], ["O", 0.0, 0.0, 1.64], ["O", 0.0, 0.0, -2.69], ["Be", 1.37, -0.79, -2.3], ["Be", -1.42, 2.4, 0.05], ["Be", 0.0, 1.58, -2.3], ["Be", 1.36, -2.43, 0.05], ["Be", 2.79, 0.03, 0.04], ["Be", 1.42, 2.4, 0.04], ["Be", -2.79, 0.03, 0.04], ["Be", -1.37, -0.79, -2.3], ["Be", -1.36, -2.43, 0.05], ["Be", 1.43, -0.82, 2.26], ["Be", 0.0, 1.65, 2.26], ["Be", -1.43, -0.82, 2.26]]}, "notes": {"on all the methods": ["These values are for this defect alone, spread at random, with no clusters or precipitates. The higher concentrations may be far more than the crystal can dissolve.", "A charged defect comes with free carriers or with other defects that balance its charge, and their own scattering is left out, as is any heat that carriers conduct. For a shallow dopant, the free carriers can scatter more than the dopant does.", "The charge's pull on the ions is included only within the supercell. In 16 tests in r²SCAN, carrying it on to 11 Å by Coulomb's law typically raised the added resistivity by about 10% (from −4 to +21%), so it's probably a little low here, unless other charges screen that pull. The rates at the lowest frequencies typically rose by half, and at most nearly threefold, while some others fell. In 56 more tests it moved the lowest resonance by over 10% in about a tenth, and at most by a factor of two.", "Spin–orbit coupling is left out.", "In r²SCAN, the added resistivity at 1e20 per cm³ changes by 0.99% without the finest mesh of wavevectors, by relaxation times, and by under 0.1% if the second neighbours' own force constants come from the strain alone.", "The pure crystal's own force constants and scattering rates were calculated once beforehand, in 112 core-hours, which the runs below leave out.", "VASP prints its BRMIX warning once in a charged cell's first, rough run, since that starts from neutral atoms' density. That one is harmless."], "on PBEsol": ["Force constants that should be equal differ from their mean by up to 0.57 eV/Å², or 3.1% of a host atom's stiffness, so they are rough."]}, "run_times": ["r²SCAN relaxation in VASP (72 atoms): 206 s on 32 vCPUs (Intel Xeon).", "r²SCAN relaxation in VASP, 2 runs (72 to 192 atoms): 62 to 914 s each on 16 vCPUs (AMD EPYC).", "r²SCAN force constants in VASP, 3 runs (72 to 192 atoms): 918 to 1,662 s each on 16 vCPUs (AMD EPYC, Intel Xeon).", "the change in the force constants, and the supercell's stability, 4 runs: 2 s each on 4 vCPUs (AMD EPYC, Intel Xeon).", "the T-matrix, and the Boltzmann equation in phono3py, 3 runs: 266 to 318 s each on 16 vCPUs (AMD EPYC).", "the scattering's phase shifts, for any resonances, 3 runs: 76 to 91 s each on 16 vCPUs (AMD EPYC, Intel Xeon).", "HSE06 relaxation in VASP (72 atoms): 127 s on 16 vCPUs (AMD EPYC).", "HSE06 force constants in VASP (72 atoms): 1,267 s on 16 vCPUs (AMD EPYC).", "PBEsol relaxation in VASP (72 atoms): 50 s on 16 vCPUs (AMD EPYC).", "PBEsol force constants in VASP (72 atoms): 238 s on 16 vCPUs (Intel Xeon)."]}